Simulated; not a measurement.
{"formula": "Sc5Pd2Ga5", "space_group": "Immm", "property": "Bader charges", "method": {"name": "r²SCAN, with Bader's analysis of the density", "program": "our DFT code", "known_error": "In our tests on over 100 crystals, our DFT code's and VASP's mean charges of an element differed by 0.01 e in the median, and by about 0.3 e at most, in perchlorates, where our DFT code's match a calculation with all the electrons."}, "notes": ["Sites are numbered by element in the order of the structure's list, and are given only where an element's atoms differ by 0.05 e or more.", "A Bader charge is not an oxidation state: in a salt it's usually smaller, and in an alloy it also counts how the atoms share the space.", "Our own script averages the atoms' charges, and gives any maximum of the density on a bond between two like atoms of a non-metal or metalloid to those atoms.", "Electrons between the atoms, as in an electride, count as an atom's unless the density has a maximum there."], "structure": {"cell": {"a": 4.31, "b": 8.754, "c": 11.664}, "sites": [["Sc", "2a", 0, 0, 0], ["Sc", "8l", 0, 0.3062, 0.145], ["Pd", "4j", 0.5, 0, 0.16], ["Ga", "2c", 0.5, 0.5, 0], ["Ga", "4h", 0, 0.2928, 0.5], ["Ga", "4i", 0, 0, 0.2713]], "relaxed_in": "r²SCAN", "starting_structure": "a calculated one from the Alexandria database"}, "values": {"mean_charges_e": {"Sc": 1.48, "Pd": -1.4, "Ga": -0.92}, "charges_of_unlike_sites_e": {"Ga1": -0.76, "Ga2": -0.99, "Ga3": -0.93}, "mean_basin_volumes_Å3": {"Sc": 12.3, "Pd": 23.5, "Ga": 22.3}}, "ground_state": {"method": "r²SCAN", "program": "our DFT code", "energy_above_hull_meV_per_atom": 38, "magnetic_order": "none"}, "run_times": {"this_property": ["Our DFT code, r²SCAN single point with Bader charges (12 atoms, 432 k-points): 13 s on 16 vCPUs (AMD EPYC)."]}}